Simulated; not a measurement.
{"material": "amorphous Y₀.₈Al₀.₂O₁.₅ on 4H-SiC", "family": "amorphous insulators on GaN and silicon carbide", "design": {"channel": "4H-SiC", "host": "Y", "guest": "Al", "share": 0.2, "nitrogen": 0}, "what": "one periodic stack of amorphous Y₀.₈Al₀.₂O₁.₅ and 4H-SiC(0001), with two interfaces", "formula": "Al8Y32C120H24O72Si120", "method": "Quenched from the melt with the learned potential PET-MAD, and partly relaxed in r²SCAN with the channel's inner planes held. The barriers use this stack's line-up, HSE06 edges for the channel, and dielectric-dependent PBE0 edges for the vibrating glass. The channel is two mirrored halves, whose backs are capped with hydrogen and face each other across a gap.", "check_against_measurements": {"summary": "Barriers for holes were compared with 18 photoemission values from three groups, mostly of simple oxides on GaN. A change of insulator within one group's values was 0.63 eV off, against 1.03 eV for predicting no change, but among the metal oxides alone it was hardly better than predicting no change. Barriers for electrons failed the same check (1.6 eV off, no better than no change), and oxynitrides, the interface's own dipole and the other properties are unchecked.", "properties": {"barrier for holes": {"bar": "missed, with an error in a change of 0.63 eV, where 0.5 was allowed and predicting no change gives 1.03", "least_change_taken_as_resolved": "0.65 eV"}}, "failed": {"barrier for electrons": "an error in a change of 1.63 eV, against a bar of 0.50 and 1.60 for predicting no change"}}, "known_limit": "Against 12 measured cases on GaN and SiC, ten of this method's conduction edges were within about 0.8 eV, as often high as low. MgO's was about 3 eV too low, and that of an oxide of Al and Ti 1.5 eV too high. So a change in the barrier for electrons between insulators was no better than predicting none.", "caveats": ["By our own rule, a cell is partly crystallised if its cations' strongest Bragg peak is over half a perfect crystal's. Glassy ones have 0.15 to 0.4 of it, and some lie between.", "The hybrid's gaps of these glasses can miss those of real films by about 2 eV either way. Silica's is 9.9 eV against a measured 8.9 (Afanas'ev and Stesmans, 2000), and MgO's barriers on GaN are 2.3 eV for holes and 0.1 for electrons, against a measured 1.2 and 2.8 (Supardan and colleagues, 2019)."], "quench_ps": 13.8, "partly_crystallised": false, "strongest_bragg_peak_of_the_cations": 0.248, "barriers_ev": {"electrons": 0.328, "holes": 2.628}, "r2scan_gap_at_one_k_point_ev": 2.469, "largest_force_left_ev_angstrom": 0.24, "structure_from_learned_potential": {"lattice_angstrom": [[9.228, 5.328, 0.0], [-9.228, 5.328, 0.0], [0.0, 0.0, 45.382]], "sites_fractional": [["Si", 0.0059, 0.5089, 0.6031], ["Si", 0.1729, 0.8428, 0.6053], ["Si", 0.005, 0.0087, 0.6038], ["Si", 0.1693, 0.3402, 0.6048], ["Si", 0.3377, 0.6733, 0.6055], ["Si", 0.3357, 0.175, 0.604], ["Si", 0.5083, 0.505, 0.6045], ["Si", 0.6702, 0.8404, 0.603], ["Si", 0.5014, 0.0091, 0.6036], ["Si", 0.6704, 0.3369, 0.6011], ["Si", 0.8388, 0.6776, 0.6036], ["Si", 0.8322, 0.1732, 0.6031], ["C", 0.1731, 0.6751, 0.5905], ["C", 0.3358, 0.007, 0.5901], ["C", 0.1691, 0.1741, 0.5902], ["C", 0.339, 0.5063, 0.5914], ["C", 0.5023, 0.8402, 0.5911], ["C", 0.5037, 0.3387, 0.5895], ["C", 0.6707, 0.6733, 0.5899], ["C", 0.8362, 0.0069, 0.59], ["C", 0.667, 0.1695, 0.5883], ["C", 0.8373, 0.5086, 0.5901], ["C", 0.0054, 0.8406, 0.5903], ["C", 0.0019, 0.3387, 0.5901], ["Si", 0.1682, 0.6683, 0.5488], ["Si", 0.3335, 0.0009, 0.5485], ["Si", 0.1668, 0.1679, 0.5486], ["Si", 0.3342, 0.501, 0.5491], ["Si", 0.4999, 0.8343, 0.5487], ["Si", 0.5, 0.3341, 0.5482], ["Si", 0.6672, 0.6675, 0.5483], ["Si", 0.8339, 0.0012, 0.5483], ["Si", 0.6663, 0.1664, 0.5475], ["Si", 0.8342, 0.502, 0.5482], ["Si", 0.0011, 0.8344, 0.5486], ["Si", 0.0005, 0.334, 0.5485], ["C", 0.1667, 0.5, 0.5346], ["C", 0.3333, 0.8333, 0.5346], ["C", 0.1667, 1.0, 0.5346], ["C", 0.3333, 0.3333, 0.5346], ["C", 0.5, 0.6667, 0.5346], ["C", 0.5, 0.1667, 0.5346], ["C", 0.6667, 0.5, 0.5346], ["C", 0.8333, 0.8333, 0.5346], ["C", 0.6667, 1.0, 0.5346], ["C", 0.8333, 0.3333, 0.5346], ["C", 0.0, 0.6667, 0.5346], ["C", 0.0, 0.1667, 0.5346], ["Si", 0.1667, 0.5, 0.4929], ["Si", 0.3333, 0.8333, 0.4929], ["Si", 0.1667, 1.0, 0.4929], ["Si", 0.3333, 0.3333, 0.4929], ["Si", 0.5, 0.6667, 0.4929], ["Si", 0.5, 0.1667, 0.4929], ["Si", 0.6667, 0.5, 0.4929], ["Si", 0.8333, 0.8333, 0.4929], ["Si", 0.6667, 1.0, 0.4929], ["Si", 0.8333, 0.3333, 0.4929], ["Si", 0.0, 0.6667, 0.4929], ["Si", 0.0, 0.1667, 0.4929], ["C", 0.1667, 0.6667, 0.479], ["C", 0.3333, 0.0, 0.479], ["C", 0.1667, 0.1667, 0.479], ["C", 0.3333, 0.5, 0.479], ["C", 0.5, 0.8333, 0.479], ["C", 0.5, 0.3333, 0.479], ["C", 0.6667, 0.6667, 0.479], ["C", 0.8333, 0.0, 0.479], ["C", 0.6667, 0.1667, 0.479], ["C", 0.8333, 0.5, 0.479], ["C", 0.0, 0.8333, 0.479], ["C", 0.0, 0.3333, 0.479], ["Si", 0.1667, 0.6667, 0.4374], ["Si", 0.3333, 0.0, 0.4374], ["Si", 0.1667, 0.1667, 0.4374], ["Si", 0.3333, 0.5, 0.4374], ["Si", 0.5, 0.8333, 0.4374], ["Si", 0.5, 0.3333, 0.4374], ["Si", 0.6667, 0.6667, 0.4374], ["Si", 0.8333, 0.0, 0.4374], ["Si", 0.6667, 0.1667, 0.4374], ["Si", 0.8333, 0.5, 0.4374], ["Si", 0.0, 0.8333, 0.4374], ["Si", 0.0, 0.3333, 0.4374], ["C", 1.0, 0.5, 0.4237], ["C", 0.1667, 0.8333, 0.4237], ["C", 0.0, 0.0, 0.4237], ["C", 0.1667, 0.3333, 0.4237], ["C", 0.3333, 0.6667, 0.4237], ["C", 0.3333, 0.1667, 0.4237], ["C", 0.5, 0.5, 0.4237], ["C", 0.6667, 0.8333, 0.4237], ["C", 0.5, 1.0, 0.4237], ["C", 0.6667, 0.3333, 0.4237], ["C", 0.8333, 0.6667, 0.4237], ["C", 0.8333, 0.1667, 0.4237], ["Si", 1.0, 0.5, 0.3819], ["Si", 0.1667, 0.8333, 0.3819], ["Si", 0.0, 0.0, 0.3819], ["Si", 0.1667, 0.3333, 0.3819], ["Si", 0.3333, 0.6667, 0.3819], ["Si", 0.3333, 0.1667, 0.3819], ["Si", 0.5, 0.5, 0.3819], ["Si", 0.6667, 0.8333, 0.3819], ["Si", 0.5, 1.0, 0.3819], ["Si", 0.6667, 0.3333, 0.3819], ["Si", 0.8333, 0.6667, 0.3819], ["Si", 0.8333, 0.1667, 0.3819], ["C", 0.1667, 0.6667, 0.368], ["C", 0.3333, 0.0, 0.368], ["C", 0.1667, 0.1667, 0.368], ["C", 0.3333, 0.5, 0.368], ["C", 0.5, 0.8333, 0.368], ["C", 0.5, 0.3333, 0.368], ["C", 0.6667, 0.6667, 0.368], ["C", 0.8333, 0.0, 0.368], ["C", 0.6667, 0.1667, 0.368], ["C", 0.8333, 0.5, 0.368], ["C", 0.0, 0.8333, 0.368], ["C", 0.0, 0.3333, 0.368], ["H", 0.1667, 0.6667, 0.3445], ["H", 0.3333, 0.0, 0.3445], ["H", 0.1667, 0.1667, 0.3445], ["H", 0.3333, 0.5, 0.3445], ["H", 0.5, 0.8333, 0.3445], ["H", 0.5, 0.3333, 0.3445], ["H", 0.6667, 0.6667, 0.3445], ["H", 0.8333, 0.0, 0.3445], ["H", 0.6667, 0.1667, 0.3445], ["H", 0.8333, 0.5, 0.3445], ["H", 0.0, 0.8333, 0.3445], ["H", 0.0, 0.3333, 0.3445], ["Si", 0.996, 0.4988, 0.9972], ["Si", 0.1648, 0.8355, 0.9986], ["Si", 0.9934, 0.9943, 0.0002], ["Si", 0.1627, 0.3287, 0.9965], ["Si", 0.3306, 0.6664, 0.9992], ["Si", 0.3313, 0.1642, 0.9985], ["Si", 0.5003, 0.498, 0.9974], ["Si", 0.6636, 0.8338, 0.0023], ["Si", 0.5004, 0.9974, 0.0031], ["Si", 0.6608, 0.3261, 0.0017], ["Si", 0.8306, 0.6662, 0.9989], ["Si", 0.8301, 0.165, 0.0005], ["C", 0.1637, 0.6658, 0.0121], ["C", 0.3321, 0.0, 0.0137], ["C", 0.1639, 0.1643, 0.0121], ["C", 0.331, 0.4974, 0.0109], ["C", 0.4947, 0.8282, 0.0154], ["C", 0.4954, 0.3318, 0.0135], ["C", 0.6637, 0.6644, 0.0133], ["C", 0.8314, 0.9991, 0.0148], ["C", 0.6651, 0.1642, 0.0157], ["C", 0.8304, 0.498, 0.0126], ["C", 0.9974, 0.8305, 0.0137], ["C", 0.0006, 0.3344, 0.0123], ["Si", 0.1659, 0.6663, 0.0547], ["Si", 0.3326, 0.0003, 0.0554], ["Si", 0.1663, 0.1667, 0.0547], ["Si", 0.3328, 0.4993, 0.0543], ["Si", 0.4986, 0.8318, 0.0563], ["Si", 0.4987, 0.3332, 0.0552], ["Si", 0.666, 0.6656, 0.0552], ["Si", 0.8334, 0.0001, 0.0559], ["Si", 0.6668, 0.1665, 0.0564], ["Si", 0.8335, 0.5, 0.0549], ["Si", 0.9995, 0.8326, 0.0553], ["Si", 0.0009, 0.3341, 0.0546], ["C", 0.1667, 0.5, 0.0692], ["C", 0.3333, 0.8333, 0.0692], ["C", 0.1667, 1.0, 0.0692], ["C", 0.3333, 0.3333, 0.0692], ["C", 0.5, 0.6667, 0.0692], ["C", 0.5, 0.1667, 0.0692], ["C", 0.6667, 0.5, 0.0692], ["C", 0.8333, 0.8333, 0.0692], ["C", 0.6667, 1.0, 0.0692], ["C", 0.8333, 0.3333, 0.0692], ["C", 0.0, 0.6667, 0.0692], ["C", 0.0, 0.1667, 0.0692], ["Si", 0.1667, 0.5, 0.111], ["Si", 0.3333, 0.8333, 0.111], ["Si", 0.1667, 1.0, 0.111], ["Si", 0.3333, 0.3333, 0.111], ["Si", 0.5, 0.6667, 0.111], ["Si", 0.5, 0.1667, 0.111], ["Si", 0.6667, 0.5, 0.111], ["Si", 0.8333, 0.8333, 0.111], ["Si", 0.6667, 1.0, 0.111], ["Si", 0.8333, 0.3333, 0.111], ["Si", 0.0, 0.6667, 0.111], ["Si", 0.0, 0.1667, 0.111], ["C", 0.1667, 0.6667, 0.1249], ["C", 0.3333, 0.0, 0.1249], ["C", 0.1667, 0.1667, 0.1249], ["C", 0.3333, 0.5, 0.1249], ["C", 0.5, 0.8333, 0.1249], ["C", 0.5, 0.3333, 0.1249], ["C", 0.6667, 0.6667, 0.1249], ["C", 0.8333, 0.0, 0.1249], ["C", 0.6667, 0.1667, 0.1249], ["C", 0.8333, 0.5, 0.1249], ["C", 0.0, 0.8333, 0.1249], ["C", 0.0, 0.3333, 0.1249], ["Si", 0.1667, 0.6667, 0.1665], ["Si", 0.3333, 0.0, 0.1665], ["Si", 0.1667, 0.1667, 0.1665], ["Si", 0.3333, 0.5, 0.1665], ["Si", 0.5, 0.8333, 0.1665], ["Si", 0.5, 0.3333, 0.1665], ["Si", 0.6667, 0.6667, 0.1665], ["Si", 0.8333, 0.0, 0.1665], ["Si", 0.6667, 0.1667, 0.1665], ["Si", 0.8333, 0.5, 0.1665], ["Si", 0.0, 0.8333, 0.1665], ["Si", 0.0, 0.3333, 0.1665], ["C", 1.0, 0.5, 0.1802], ["C", 0.1667, 0.8333, 0.1802], ["C", 0.0, 0.0, 0.1802], ["C", 0.1667, 0.3333, 0.1802], ["C", 0.3333, 0.6667, 0.1802], ["C", 0.3333, 0.1667, 0.1802], ["C", 0.5, 0.5, 0.1802], ["C", 0.6667, 0.8333, 0.1802], ["C", 0.5, 1.0, 0.1802], ["C", 0.6667, 0.3333, 0.1802], ["C", 0.8333, 0.6667, 0.1802], ["C", 0.8333, 0.1667, 0.1802], ["Si", 1.0, 0.5, 0.2219], ["Si", 0.1667, 0.8333, 0.2219], ["Si", 0.0, 0.0, 0.2219], ["Si", 0.1667, 0.3333, 0.2219], ["Si", 0.3333, 0.6667, 0.2219], ["Si", 0.3333, 0.1667, 0.2219], ["Si", 0.5, 0.5, 0.2219], ["Si", 0.6667, 0.8333, 0.2219], ["Si", 0.5, 1.0, 0.2219], ["Si", 0.6667, 0.3333, 0.2219], ["Si", 0.8333, 0.6667, 0.2219], ["Si", 0.8333, 0.1667, 0.2219], ["C", 0.1667, 0.6667, 0.2358], ["C", 0.3333, 0.0, 0.2358], ["C", 0.1667, 0.1667, 0.2358], ["C", 0.3333, 0.5, 0.2358], ["C", 0.5, 0.8333, 0.2358], ["C", 0.5, 0.3333, 0.2358], ["C", 0.6667, 0.6667, 0.2358], ["C", 0.8333, 0.0, 0.2358], ["C", 0.6667, 0.1667, 0.2358], ["C", 0.8333, 0.5, 0.2358], ["C", 0.0, 0.8333, 0.2358], ["C", 0.0, 0.3333, 0.2358], ["H", 0.1667, 0.6667, 0.2594], ["H", 0.3333, 0.0, 0.2594], ["H", 0.1667, 0.1667, 0.2594], ["H", 0.3333, 0.5, 0.2594], ["H", 0.5, 0.8333, 0.2594], ["H", 0.5, 0.3333, 0.2594], ["H", 0.6667, 0.6667, 0.2594], ["H", 0.8333, 0.0, 0.2594], ["H", 0.6667, 0.1667, 0.2594], ["H", 0.8333, 0.5, 0.2594], ["H", 0.0, 0.8333, 0.2594], ["H", 0.0, 0.3333, 0.2594], ["O", 0.3424, 0.6814, 0.9612], ["O", 0.1195, 0.7049, 0.881], ["O", 0.4313, 0.2296, 0.7742], ["Y", 0.9317, 0.2973, 0.9297], ["O", 0.8276, 0.8933, 0.6926], ["O", 0.3949, 0.5512, 0.8795], ["O", 0.6415, 0.3049, 0.9662], ["Y", 0.5168, 0.8515, 0.6736], ["O", 0.013, 0.5177, 0.6387], ["O", 0.1794, 0.2468, 0.892], ["O", 0.4888, 0.2933, 0.8999], ["O", 0.1967, 0.9506, 0.7787], ["Y", 0.8907, 0.5894, 0.7341], ["O", 0.1695, 0.9362, 0.8386], ["O", 0.1663, 0.8437, 0.9629], ["O", 0.5039, 0.6921, 0.7022], ["O", 0.8374, 0.6951, 0.641], ["O", 0.3489, 0.6824, 0.6421], ["O", 0.5279, 0.5061, 0.6405], ["Y", 0.6939, 0.6737, 0.8626], ["O", 0.9799, 0.9811, 0.9643], ["Y", 0.9673, 0.0872, 0.8706], ["Y", 0.3646, 0.3374, 0.8623], ["O", 0.8129, 0.1808, 0.639], ["O", 0.7531, 0.3983, 0.8355], ["Y", 0.0521, 0.2473, 0.7987], ["Al", 0.8176, 0.0474, 0.7055], ["O", 0.5542, 0.7583, 0.9173], ["O", 0.4569, 0.2243, 0.8351], ["Al", 0.0597, 0.8212, 0.8679], ["Y", 0.0117, 0.9531, 0.7256], ["O", 0.8054, 0.1971, 0.8029], ["Y", 0.7236, 0.1775, 0.7581], ["O", 0.5438, 0.5176, 0.8316], ["Y", 0.3635, 0.4989, 0.6717], ["O", 0.8206, 0.668, 0.9627], ["Y", 0.3258, 0.0587, 0.6761], ["O", 0.9012, 0.0783, 0.9146], ["Y", 0.4958, 0.1317, 0.9357], ["O", 0.1034, 0.666, 0.7581], ["O", 0.7088, 0.8838, 0.8602], ["Y", 0.4156, 0.5866, 0.8042], ["Y", 0.5189, 0.3566, 0.7309], ["O", 0.5089, 0.9867, 0.9672], ["Y", 0.3751, 0.0109, 0.8166], ["O", 0.6932, 0.0842, 0.6888], ["Y", 0.9882, 0.3386, 0.669], ["O", 0.9759, 0.3471, 0.7571], ["O", 0.3338, 0.1802, 0.6392], ["Y", 0.6466, 0.7285, 0.743], ["O", 0.3547, 0.7106, 0.8358], ["O", 0.8227, 0.1663, 0.9655], ["O", 0.5584, 0.2406, 0.6869], ["Al", 0.0895, 0.5167, 0.7755], ["O", 0.1676, 0.3509, 0.6407], ["O", 0.1488, 0.4999, 0.9111], ["O", 0.995, 0.5034, 0.9606], ["Y", 0.7111, 0.4919, 0.6692], ["Y", 0.6874, 0.964, 0.8168], ["Al", 0.5044, 0.8421, 0.9458], ["O", 0.6888, 0.5637, 0.7122], ["O", 0.3431, 0.8693, 0.6958], ["Y", 0.35, 0.5105, 0.9278], ["O", 0.9963, 0.1849, 0.7023], ["O", 0.1752, 0.504, 0.6937], ["O", 0.7295, 0.2854, 0.9118], ["O", 0.4943, 0.9951, 0.7734], ["Y", 0.1563, 0.698, 0.9296], ["O", 0.7696, 0.0009, 0.7419], ["Y", 0.1706, 0.5188, 0.8616], ["O", 0.0504, 0.7935, 0.7059], ["Y", 0.298, 0.8712, 0.7439], ["O", 0.3301, 0.1567, 0.9616], ["O", 0.8813, 0.7849, 0.7572], ["O", 0.9929, 0.9994, 0.6396], ["Y", 0.8005, 0.8408, 0.9323], ["Al", 0.6504, 0.1783, 0.6606], ["Y", 0.1269, 0.6817, 0.6753], ["O", 0.9362, 0.0304, 0.818], ["O", 0.5489, 0.0233, 0.8475], ["Al", 0.2614, 0.1197, 0.7623], ["O", 0.2705, 0.0661, 0.7254], ["Al", 0.841, 0.8565, 0.6555], ["O", 0.8976, 0.4857, 0.691], ["Y", 0.99, 0.8654, 0.8044], ["O", 0.1836, 0.8533, 0.6413], ["O", 0.6061, 0.7846, 0.7886], ["Y", 0.6233, 0.2392, 0.8685], ["Y", 0.4806, 0.8212, 0.8766], ["O", 0.3416, 0.3529, 0.7066], ["O", 0.0412, 0.4778, 0.8127], ["O", 0.7215, 0.3842, 0.7578], ["Y", 0.6874, 0.4743, 0.9342], ["O", 0.6786, 0.3269, 0.6368], ["O", 0.9009, 0.7377, 0.8436], ["Y", 0.1685, 0.3608, 0.7306], ["O", 0.0336, 0.9293, 0.895], ["O", 0.1231, 0.1609, 0.7609], ["Al", 0.8777, 0.3467, 0.8281], ["O", 0.2476, 0.5073, 0.77], ["O", 0.4114, 0.9002, 0.9162], ["Y", 0.1397, 0.1151, 0.9321], ["O", 0.2273, 0.3677, 0.8287], ["O", 0.5345, 0.5168, 0.7662], ["O", 0.6526, 0.8423, 0.9666], ["O", 0.754, 0.6486, 0.9046], ["O", 0.5079, 0.0252, 0.6409], ["O", 0.94, 0.2867, 0.8579], ["Y", 0.6003, 0.3992, 0.8008], ["O", 0.1637, 0.321, 0.9593], ["O", 0.5055, 0.4935, 0.9606], ["O", 0.6806, 0.8429, 0.6396]]}, "structure_after_r2scan": {"lattice_angstrom": [[9.228, 5.328, 0.0], [-9.228, 5.328, 0.0], [0.0, 0.0, 45.382]], "sites_fractional": [["Si", 0.0029, 0.503, 0.6033], ["Si", 0.1696, 0.8374, 0.6056], ["Si", 0.0026, 0.0038, 0.6038], ["Si", 0.1668, 0.3345, 0.6047], ["Si", 0.3343, 0.6668, 0.6057], ["Si", 0.3337, 0.1705, 0.6045], ["Si", 0.5066, 0.5006, 0.6047], ["Si", 0.6682, 0.8355, 0.6031], ["Si", 0.4986, 0.0032, 0.6039], ["Si", 0.6674, 0.3307, 0.6019], ["Si", 0.8364, 0.6714, 0.6035], ["Si", 0.8287, 0.167, 0.6032], ["C", 0.1702, 0.6703, 0.5908], ["C", 0.3335, 0.0025, 0.5906], ["C", 0.1673, 0.1694, 0.5903], ["C", 0.3368, 0.5014, 0.5915], ["C", 0.4999, 0.8351, 0.5914], ["C", 0.502, 0.3344, 0.5898], ["C", 0.6689, 0.669, 0.59], ["C", 0.8341, 0.0025, 0.59], ["C", 0.6644, 0.1648, 0.5886], ["C", 0.8343, 0.5028, 0.5905], ["C", 0.003, 0.8359, 0.5904], ["C", 0.9993, 0.3336, 0.5903], ["Si", 0.1678, 0.6676, 0.5489], ["Si", 0.3331, 0.0002, 0.5488], ["Si", 0.1666, 0.1671, 0.5487], ["Si", 0.334, 0.5002, 0.5491], ["Si", 0.4996, 0.8335, 0.5488], ["Si", 0.4999, 0.3333, 0.5484], ["Si", 0.6669, 0.6668, 0.5484], ["Si", 0.8336, 0.0007, 0.5484], ["Si", 0.6657, 0.1657, 0.5477], ["Si", 0.8335, 0.5009, 0.5484], ["Si", 0.0008, 0.8336, 0.5486], ["Si", 0.9999, 0.333, 0.5486], ["C", 0.1667, 0.5, 0.5346], ["C", 0.3333, 0.8333, 0.5346], ["C", 0.1667, 1.0, 0.5346], ["C", 0.3333, 0.3333, 0.5346], ["C", 0.5, 0.6667, 0.5346], ["C", 0.5, 0.1667, 0.5346], ["C", 0.6667, 0.5, 0.5346], ["C", 0.8333, 0.8333, 0.5346], ["C", 0.6667, 1.0, 0.5346], ["C", 0.8333, 0.3333, 0.5346], ["C", 0.0, 0.6667, 0.5346], ["C", 0.0, 0.1667, 0.5346], ["Si", 0.1667, 0.5, 0.4929], ["Si", 0.3333, 0.8333, 0.4929], ["Si", 0.1667, 1.0, 0.4929], ["Si", 0.3333, 0.3333, 0.4929], ["Si", 0.5, 0.6667, 0.4929], ["Si", 0.5, 0.1667, 0.4929], ["Si", 0.6667, 0.5, 0.4929], ["Si", 0.8333, 0.8333, 0.4929], ["Si", 0.6667, 1.0, 0.4929], ["Si", 0.8333, 0.3333, 0.4929], ["Si", 0.0, 0.6667, 0.4929], ["Si", 0.0, 0.1667, 0.4929], ["C", 0.1667, 0.6667, 0.479], ["C", 0.3333, 0.0, 0.479], ["C", 0.1667, 0.1667, 0.479], ["C", 0.3333, 0.5, 0.479], ["C", 0.5, 0.8333, 0.479], ["C", 0.5, 0.3333, 0.479], ["C", 0.6667, 0.6667, 0.479], ["C", 0.8333, 0.0, 0.479], ["C", 0.6667, 0.1667, 0.479], ["C", 0.8333, 0.5, 0.479], ["C", 0.0, 0.8333, 0.479], ["C", 0.0, 0.3333, 0.479], ["Si", 0.1667, 0.6667, 0.4374], ["Si", 0.3333, 0.0, 0.4374], ["Si", 0.1667, 0.1667, 0.4374], ["Si", 0.3333, 0.5, 0.4374], ["Si", 0.5, 0.8333, 0.4374], ["Si", 0.5, 0.3333, 0.4374], ["Si", 0.6667, 0.6667, 0.4374], ["Si", 0.8333, 0.0, 0.4374], ["Si", 0.6667, 0.1667, 0.4374], ["Si", 0.8333, 0.5, 0.4374], ["Si", 0.0, 0.8333, 0.4374], ["Si", 0.0, 0.3333, 0.4374], ["C", 1.0, 0.5, 0.4237], ["C", 0.1667, 0.8333, 0.4237], ["C", 0.0, 0.0, 0.4237], ["C", 0.1667, 0.3333, 0.4237], ["C", 0.3333, 0.6667, 0.4237], ["C", 0.3333, 0.1667, 0.4237], ["C", 0.5, 0.5, 0.4237], ["C", 0.6667, 0.8333, 0.4237], ["C", 0.5, 1.0, 0.4237], ["C", 0.6667, 0.3333, 0.4237], ["C", 0.8333, 0.6667, 0.4237], ["C", 0.8333, 0.1667, 0.4237], ["Si", 1.0, 0.5, 0.3819], ["Si", 0.1667, 0.8333, 0.3819], ["Si", 0.0, 0.0, 0.3819], ["Si", 0.1667, 0.3333, 0.3819], ["Si", 0.3333, 0.6667, 0.3819], ["Si", 0.3333, 0.1667, 0.3819], ["Si", 0.5, 0.5, 0.3819], ["Si", 0.6667, 0.8333, 0.3819], ["Si", 0.5, 1.0, 0.3819], ["Si", 0.6667, 0.3333, 0.3819], ["Si", 0.8333, 0.6667, 0.3819], ["Si", 0.8333, 0.1667, 0.3819], ["C", 0.1667, 0.6667, 0.368], ["C", 0.3333, 0.0, 0.368], ["C", 0.1667, 0.1667, 0.368], ["C", 0.3333, 0.5, 0.368], ["C", 0.5, 0.8333, 0.368], ["C", 0.5, 0.3333, 0.368], ["C", 0.6667, 0.6667, 0.368], ["C", 0.8333, 0.0, 0.368], ["C", 0.6667, 0.1667, 0.368], ["C", 0.8333, 0.5, 0.368], ["C", 0.0, 0.8333, 0.368], ["C", 0.0, 0.3333, 0.368], ["H", 0.1667, 0.6667, 0.3445], ["H", 0.3333, 0.0, 0.3445], ["H", 0.1667, 0.1667, 0.3445], ["H", 0.3333, 0.5, 0.3445], ["H", 0.5, 0.8333, 0.3445], ["H", 0.5, 0.3333, 0.3445], ["H", 0.6667, 0.6667, 0.3445], ["H", 0.8333, 0.0, 0.3445], ["H", 0.6667, 0.1667, 0.3445], ["H", 0.8333, 0.5, 0.3445], ["H", 0.0, 0.8333, 0.3445], ["H", 0.0, 0.3333, 0.3445], ["Si", 0.9976, 0.4988, 0.9978], ["Si", 0.1655, 0.8361, 0.9978], ["Si", 0.9954, 0.9961, 0.9993], ["Si", 0.1637, 0.3281, 0.9973], ["Si", 0.3327, 0.6643, 0.0001], ["Si", 0.3338, 0.1652, 0.9991], ["Si", 0.5007, 0.4988, 0.9992], ["Si", 0.6648, 0.8336, 0.0023], ["Si", 0.4997, 0.9946, 0.0026], ["Si", 0.6626, 0.3313, 0.0016], ["Si", 0.8324, 0.667, 0.0001], ["Si", 0.8301, 0.1663, 0.0001], ["C", 0.1651, 0.6666, 0.0117], ["C", 0.3326, 0.9987, 0.0134], ["C", 0.1651, 0.1638, 0.0123], ["C", 0.3304, 0.4964, 0.0124], ["C", 0.4964, 0.8281, 0.0156], ["C", 0.4969, 0.3318, 0.0142], ["C", 0.666, 0.6661, 0.014], ["C", 0.8328, 0.0006, 0.0141], ["C", 0.6642, 0.1651, 0.0147], ["C", 0.8328, 0.4991, 0.0133], ["C", 0.9996, 0.8328, 0.0135], ["C", 0.0004, 0.334, 0.0124], ["Si", 0.166, 0.6665, 0.0546], ["Si", 0.3327, 0.9998, 0.0552], ["Si", 0.1664, 0.1663, 0.0547], ["Si", 0.3323, 0.4989, 0.0547], ["Si", 0.499, 0.8318, 0.0564], ["Si", 0.4989, 0.3328, 0.0555], ["Si", 0.6665, 0.6663, 0.0555], ["Si", 0.8338, 0.0003, 0.0555], ["Si", 0.6663, 0.1665, 0.0559], ["Si", 0.8337, 0.4999, 0.0552], ["Si", 0.0001, 0.8334, 0.0551], ["Si", 0.0006, 0.3339, 0.0546], ["C", 0.1667, 0.5, 0.0692], ["C", 0.3333, 0.8333, 0.0692], ["C", 0.1667, 1.0, 0.0692], ["C", 0.3333, 0.3333, 0.0692], ["C", 0.5, 0.6667, 0.0692], ["C", 0.5, 0.1667, 0.0692], ["C", 0.6667, 0.5, 0.0692], ["C", 0.8333, 0.8333, 0.0692], ["C", 0.6667, 1.0, 0.0692], ["C", 0.8333, 0.3333, 0.0692], ["C", 0.0, 0.6667, 0.0692], ["C", 0.0, 0.1667, 0.0692], ["Si", 0.1667, 0.5, 0.111], ["Si", 0.3333, 0.8333, 0.111], ["Si", 0.1667, 1.0, 0.111], ["Si", 0.3333, 0.3333, 0.111], ["Si", 0.5, 0.6667, 0.111], ["Si", 0.5, 0.1667, 0.111], ["Si", 0.6667, 0.5, 0.111], ["Si", 0.8333, 0.8333, 0.111], ["Si", 0.6667, 1.0, 0.111], ["Si", 0.8333, 0.3333, 0.111], ["Si", 0.0, 0.6667, 0.111], ["Si", 0.0, 0.1667, 0.111], ["C", 0.1667, 0.6667, 0.1249], ["C", 0.3333, 0.0, 0.1249], ["C", 0.1667, 0.1667, 0.1249], ["C", 0.3333, 0.5, 0.1249], ["C", 0.5, 0.8333, 0.1249], ["C", 0.5, 0.3333, 0.1249], ["C", 0.6667, 0.6667, 0.1249], ["C", 0.8333, 0.0, 0.1249], ["C", 0.6667, 0.1667, 0.1249], ["C", 0.8333, 0.5, 0.1249], ["C", 0.0, 0.8333, 0.1249], ["C", 0.0, 0.3333, 0.1249], ["Si", 0.1667, 0.6667, 0.1665], ["Si", 0.3333, 0.0, 0.1665], ["Si", 0.1667, 0.1667, 0.1665], ["Si", 0.3333, 0.5, 0.1665], ["Si", 0.5, 0.8333, 0.1665], ["Si", 0.5, 0.3333, 0.1665], ["Si", 0.6667, 0.6667, 0.1665], ["Si", 0.8333, 0.0, 0.1665], ["Si", 0.6667, 0.1667, 0.1665], ["Si", 0.8333, 0.5, 0.1665], ["Si", 0.0, 0.8333, 0.1665], ["Si", 0.0, 0.3333, 0.1665], ["C", 1.0, 0.5, 0.1802], ["C", 0.1667, 0.8333, 0.1802], ["C", 0.0, 0.0, 0.1802], ["C", 0.1667, 0.3333, 0.1802], ["C", 0.3333, 0.6667, 0.1802], ["C", 0.3333, 0.1667, 0.1802], ["C", 0.5, 0.5, 0.1802], ["C", 0.6667, 0.8333, 0.1802], ["C", 0.5, 1.0, 0.1802], ["C", 0.6667, 0.3333, 0.1802], ["C", 0.8333, 0.6667, 0.1802], ["C", 0.8333, 0.1667, 0.1802], ["Si", 1.0, 0.5, 0.2219], ["Si", 0.1667, 0.8333, 0.2219], ["Si", 0.0, 0.0, 0.2219], ["Si", 0.1667, 0.3333, 0.2219], ["Si", 0.3333, 0.6667, 0.2219], ["Si", 0.3333, 0.1667, 0.2219], ["Si", 0.5, 0.5, 0.2219], ["Si", 0.6667, 0.8333, 0.2219], ["Si", 0.5, 1.0, 0.2219], ["Si", 0.6667, 0.3333, 0.2219], ["Si", 0.8333, 0.6667, 0.2219], ["Si", 0.8333, 0.1667, 0.2219], ["C", 0.1667, 0.6667, 0.2358], ["C", 0.3333, 0.0, 0.2358], ["C", 0.1667, 0.1667, 0.2358], ["C", 0.3333, 0.5, 0.2358], ["C", 0.5, 0.8333, 0.2358], ["C", 0.5, 0.3333, 0.2358], ["C", 0.6667, 0.6667, 0.2358], ["C", 0.8333, 0.0, 0.2358], ["C", 0.6667, 0.1667, 0.2358], ["C", 0.8333, 0.5, 0.2358], ["C", 0.0, 0.8333, 0.2358], ["C", 0.0, 0.3333, 0.2358], ["H", 0.1667, 0.6667, 0.2594], ["H", 0.3333, 0.0, 0.2594], ["H", 0.1667, 0.1667, 0.2594], ["H", 0.3333, 0.5, 0.2594], ["H", 0.5, 0.8333, 0.2594], ["H", 0.5, 0.3333, 0.2594], ["H", 0.6667, 0.6667, 0.2594], ["H", 0.8333, 0.0, 0.2594], ["H", 0.6667, 0.1667, 0.2594], ["H", 0.8333, 0.5, 0.2594], ["H", 0.0, 0.8333, 0.2594], ["H", 0.0, 0.3333, 0.2594], ["O", 0.3455, 0.6738, 0.9625], ["O", 0.069, 0.6597, 0.889], ["O", 0.4096, 0.1977, 0.7743], ["Y", 0.9559, 0.2574, 0.9286], ["O", 0.8292, 0.8707, 0.6922], ["O", 0.4078, 0.4909, 0.8826], ["O", 0.6533, 0.327, 0.9655], ["Y", 0.5094, 0.833, 0.6731], ["O", 0.0074, 0.5061, 0.6389], ["O", 0.1485, 0.2107, 0.8946], ["O", 0.4222, 0.1784, 0.8975], ["O", 0.1756, 0.9178, 0.778], ["Y", 0.8804, 0.5448, 0.735], ["O", 0.1507, 0.8725, 0.839], ["O", 0.1668, 0.8451, 0.9615], ["O", 0.5001, 0.6732, 0.7019], ["O", 0.8356, 0.6851, 0.6411], ["O", 0.3405, 0.6687, 0.6425], ["O", 0.5263, 0.5007, 0.6408], ["Y", 0.6591, 0.6155, 0.866], ["O", 0.9857, 0.9866, 0.9629], ["Y", 0.9414, 0.038, 0.871], ["Y", 0.3421, 0.2773, 0.8633], ["O", 0.806, 0.1676, 0.6394], ["O", 0.7301, 0.344, 0.8369], ["Y", 0.0352, 0.2037, 0.7981], ["Al", 0.8121, 0.0218, 0.705], ["O", 0.5435, 0.7292, 0.9181], ["O", 0.4395, 0.1737, 0.8345], ["Al", 0.0308, 0.7751, 0.8692], ["Y", 0.9928, 0.9102, 0.7278], ["O", 0.7893, 0.1518, 0.8027], ["Y", 0.7078, 0.1368, 0.7571], ["O", 0.5231, 0.4641, 0.8321], ["Y", 0.3548, 0.4784, 0.6717], ["O", 0.831, 0.6689, 0.964], ["Y", 0.3221, 0.0433, 0.6749], ["O", 0.8553, 0.0311, 0.9126], ["Y", 0.5172, 0.1425, 0.9375], ["O", 0.0904, 0.6299, 0.7623], ["O", 0.6857, 0.8315, 0.8598], ["Y", 0.4021, 0.5366, 0.8042], ["Y", 0.5071, 0.3237, 0.7312], ["O", 0.5046, 0.9765, 0.9667], ["Y", 0.3551, 0.9671, 0.8144], ["O", 0.685, 0.061, 0.6897], ["Y", 0.9824, 0.3228, 0.6685], ["O", 0.9562, 0.3156, 0.7568], ["O", 0.3318, 0.1755, 0.6399], ["Y", 0.6315, 0.6906, 0.7433], ["O", 0.332, 0.6397, 0.8403], ["O", 0.8235, 0.1718, 0.9648], ["O", 0.5516, 0.2191, 0.6879], ["Al", 0.0726, 0.4751, 0.7776], ["O", 0.1636, 0.3406, 0.6407], ["O", 0.1644, 0.4872, 0.9108], ["O", 0.9948, 0.5045, 0.9605], ["Y", 0.7057, 0.4809, 0.6693], ["Y", 0.6756, 0.9189, 0.8165], ["Al", 0.5038, 0.83, 0.9453], ["O", 0.6818, 0.534, 0.714], ["O", 0.3342, 0.8481, 0.695], ["Y", 0.3594, 0.4886, 0.9303], ["O", 0.9851, 0.1673, 0.7012], ["O", 0.1685, 0.4866, 0.6946], ["O", 0.7262, 0.2712, 0.9105], ["O", 0.4741, 0.9624, 0.771], ["Y", 0.1758, 0.6905, 0.9307], ["O", 0.7671, 0.9677, 0.7415], ["Y", 0.1567, 0.4499, 0.8629], ["O", 0.0472, 0.754, 0.7108], ["Y", 0.2724, 0.8338, 0.7421], ["O", 0.3387, 0.1585, 0.9624], ["O", 0.8625, 0.7411, 0.7591], ["O", 0.9894, 0.9932, 0.6396], ["Y", 0.7854, 0.8096, 0.9329], ["Al", 0.6472, 0.1635, 0.6612], ["Y", 0.1232, 0.6645, 0.6746], ["O", 0.9219, 0.9852, 0.8181], ["O", 0.5273, 0.9686, 0.8453], ["Al", 0.2438, 0.0867, 0.7612], ["O", 0.2551, 0.0363, 0.7244], ["Al", 0.8388, 0.8465, 0.6544], ["O", 0.8852, 0.4577, 0.6907], ["Y", 0.9709, 0.8147, 0.8054], ["O", 0.1775, 0.8439, 0.6419], ["O", 0.5751, 0.743, 0.7879], ["Y", 0.596, 0.1778, 0.869], ["Y", 0.4658, 0.7804, 0.8766], ["O", 0.335, 0.3349, 0.7072], ["O", 0.0236, 0.4277, 0.8145], ["O", 0.7023, 0.3416, 0.7582], ["Y", 0.7988, 0.4867, 0.9347], ["O", 0.6732, 0.315, 0.6378], ["O", 0.8731, 0.697, 0.8455], ["Y", 0.1531, 0.3304, 0.7301], ["O", 0.0195, 0.8992, 0.8948], ["O", 0.1033, 0.1247, 0.7593], ["Al", 0.8579, 0.2977, 0.8291], ["O", 0.2222, 0.4498, 0.773], ["O", 0.412, 0.8776, 0.9155], ["Y", 0.155, 0.0661, 0.9303], ["O", 0.2031, 0.3072, 0.8309], ["O", 0.5243, 0.4824, 0.7674], ["O", 0.6537, 0.8396, 0.9665], ["O", 0.7413, 0.6108, 0.9074], ["O", 0.5026, 0.0135, 0.6413], ["O", 0.9182, 0.2367, 0.8591], ["Y", 0.5854, 0.3527, 0.8014], ["O", 0.1599, 0.3184, 0.9604], ["O", 0.5027, 0.4972, 0.9637], ["O", 0.6785, 0.8357, 0.6398]]}, "definitions": "The barrier for holes is the channel's valence edge less the insulator's, and that for electrons is the insulator's conduction edge less the channel's. By our own rule, the glass's valence edge passes over one filled level for every 20 anions, which in oxides usually puts it 0.2 to 0.7 eV under the highest, and with nitrogen can put it further. Its conduction edge passes over up to as many empty levels that are spread over fewer than ten atoms.", "run_times": ["r²SCAN and HSE06 on the channel's crystal (8 atoms): 8 s on 16 vCPUs (Intel Xeon).", "melt, quench and vibrations of the glass with PET-MAD, 6 runs (100 atoms): 1,628 to 1,835 s each on 4 vCPUs (AMD EPYC, Intel Xeon).", "r²SCAN relaxation of the glass in the DFT code, 6 runs (100 atoms): 88 to 340 s each on 16 vCPUs (AMD EPYC, Intel Xeon).", "levels of the glass in the DFT code, once with HSE06 and twice with dielectric-dependent PBE0, 6 runs (100 atoms): 212 to 380 s each on 16 vCPUs (AMD EPYC, Intel Xeon).", "melt and quench of the insulator on the channel with PET-MAD, 10 runs (280 atoms): 792 to 1,312 s each on 16 vCPUs (AMD EPYC, Intel Xeon).", "r²SCAN relaxation of the stack in the DFT code, 10 runs (376 atoms): 216 to 580 s each on 16 vCPUs (AMD EPYC, Intel Xeon)."]}